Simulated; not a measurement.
{"formula": "Ge3TeSe2", "space_group": "P3m1", "property": "effective masses", "method": {"name": "r²SCAN+rVV10 without spin–orbit coupling or phonons, as the bare bands' conductivity masses, averaged over each edge's carriers at 300 K", "program": "The DFT code and BoltzTraP2 26.3.1", "known_error": "In our tests against HSE06 with spin–orbit coupling, r²SCAN's mean masses were 8% off for the electrons of 12 semiconductors and 13% off for the holes of nine, which were mostly too light."}, "notes": ["A carrier's mass is the harmonic mean over directions.", "The distance to the next band is the least at one k-point, among the states within 0.1 eV of the edge.", "Spin–orbit coupling on its heavy atoms can change the masses markedly.", "Coordinates of k are in the reciprocal axes of the conventional cell.", "The remaining notes are on the crystal's structure and ground state.", "Without spin–orbit coupling, a narrow gap in r²SCAN+rVV10 of a compound of Sb, Te, Hg or Tl can be too wide as well as too narrow.", "With spin–orbit coupling a gap in r²SCAN+rVV10 is usually too narrow, so it needn't be nearer the real one than the gap without."], "structure": {"cell": {"a": 4.007, "c": 10.456}, "sites": [["Ge", "1a", 0, 0, 0], ["Ge", "1b", "1/3", "2/3", 0.323], ["Ge", "1c", "2/3", "1/3", 0.6801], ["Te", "1a", 0, 0, 0.4702], ["Se", "1b", "1/3", "2/3", 0.8038], ["Se", "1c", "2/3", "1/3", 0.1246]], "relaxed_in": "r²SCAN+rVV10", "starting_structure": "a calculated one from the Open Quantum Materials Database"}, "values": {"electron_mass_mₑ": 0.21, "electron_masses_by_direction_mₑ": {"in the ab plane": 0.34, "along c": 0.12}, "electron_density_of_states_mass_mₑ": 0.8, "effective_density_of_conduction_states_at_300_K_per_cm3": 1.8e+19, "conduction_bottom_at": "L", "distance_to_the_next_conduction_band_eV": 0.41, "hole_mass_mₑ": 0.34, "hole_masses_by_direction_mₑ": {"in the ab plane": 0.26, "along c": 1.0}, "hole_density_of_states_mass_mₑ": 1.4, "effective_density_of_valence_states_at_300_K_per_cm3": 4e+19, "valence_top_at": "near k = (0, 0.07, 0.15)", "distance_to_the_next_valence_band_eV": 0.49}, "ground_state": {"method": "r²SCAN+rVV10", "program": "dft", "energy_above_hull_meV_per_atom": 55, "magnetic_order": "none"}, "run_times": {"this_property": ["r²SCAN+rVV10 single point with band energies, 2 runs (6 atoms, 192 k-points): 7 s (bands at 1 k-point) and 10 s (bands at 50 k-points) on 4 vCPUs (AMD EPYC).", "r²SCAN+rVV10 single point with band energies, 5 runs (6 atoms, 192 k-points): from 7 s (bands at 177 k-points) to 19 s (bands at 235 k-points) on 16 vCPUs (AMD EPYC), summing to 63 s.", "BoltzTraP2, band interpolation and Boltzmann transport (6 atoms, 3 bands, 677 irreducible k-points): 48 s on 4 vCPUs (AMD EPYC).", "Together these used 21 vCPU-minutes."]}}